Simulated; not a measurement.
{"material": "amorphous SiO₂/largely crystalline HfO₂ with an oxide layer of 75% Dy and 25% Sn", "family": "dipole layers between amorphous silica and largely crystalline hafnia", "design": {"dopant": "Dy", "codopant": "Sn", "share": 25}, "added_cations_1e14_per_cm2": {"Dy": 5.44, "Sn": 1.81}, "method": "Learned potentials made this structure. NEP89 quenched the two films, and PET-MAD relaxed them, and then, with every mass set to 25 u, melted the middle of the stack at 5000 K, held it at 3200 K for 4.5 ps, cooled it to 1400 K in 9 ps and then to 100 K, and relaxed it. r²SCAN in our DFT code at 500 eV (PAW, Γ point, dipole correction) then relaxed it for up to 12 steps, towards 0.12 eV/Å. Atoms tagged 0 stayed where the potentials put them, and those tagged 2 moved as one body. The undoped stacks' and crystalline oxides' values were calculated beforehand in our DFT code, with the same PAW files. A threshold shift is the vacuum step of a blank, which is the same stack with a layer of HfO₂, less this stack's. The learned potential is poor for open 4f shells, so it melted Y in place of Dy, and only the DFT relaxation tells the two apart. There Dy is trivalent, with its 4f electrons held in the core, so their levels are left out of the gap.", "check_against_measurements": "This method missed its check: for six elements, differences between mean shifts were 0.32 V off, where 0.25 was allowed and predicting no change gives 0.44. That supports a large change's direction, and not its size. The other quantities are unchecked. Measured with Dy alone, in other stacks: about −0.25 V from a 1 nm cap, of which an unknown share reached the interface (Van Elshocht et al., Journal of Vacuum Science and Technology B 27, 209, 2009). No measured shift was compared for Sn.", "limits": "There is no silicon channel, gate metal or fixed charge, and the layer was put at the interface by hand. The potentials have no explicit long-range electrostatics. PET-MAD's energies favour large dipoles more than r²SCAN's do, so it probably exaggerates differences between layers. The slab's free faces can set its gap. The melt's height is fixed by an assumed volume for each oxide, which the added thickness mostly repeats.", "note": "This is one small glass. Its step scatters from glass to glass by 0.6 to 1.2 V, depending on the layer, so only the mean of many is a prediction. A state's shares are as our DFT code divides it among the atoms, and another division would give other shares.", "caution": "Some of these results are doubtful; see the notes after them.", "zero_of_the_shifts": "The blank only adds HfO₂ to HfO₂, which should shift nothing, yet its vacuum step lies 0.26 ± 0.05 V from that of the stack with no layer, for an unknown cause. So the zero of these shifts is unsure by about that much, and those from the blank were mostly more negative than the measured ones. This layer's mean shift is negative from the blank and positive from the stack with no layer, so the calculation doesn't show which way it moves a threshold.", "threshold_shift_of_all_cells_V": {"mean": -0.245, "standard_error": 0.073, "cells": 123, "mean_from_the_stack_with_no_layer": 0.01}, "r2SCAN": {"vacuum_step_hafnia_less_silica_eV": -1.217, "slab_gap_eV": 3.929, "highest_filled_state_shares": {"O": 0.95, "Si": 0.0, "Hf": 0.04, "Dy": 0.01, "Sn": 0.01}, "lowest_empty_state_shares": {"O": 0.57, "Si": 0.02, "Hf": 0.1, "Dy": 0.02, "Sn": 0.29}, "threshold_shift_V": -0.328, "largest_force_left_eV_per_angstrom": 0.118, "dopants": {"Dy": {"effective_coordination_number": 5.69, "oxygen_bond_angstrom": 2.276, "share_of_its_oxygens_on_Si": 0.27, "share_of_its_oxygens_on_Hf": 0.73}, "Sn": {"effective_coordination_number": 5.18, "oxygen_bond_angstrom": 2.044, "share_of_its_oxygens_on_Si": 0.2, "share_of_its_oxygens_on_Hf": 0.7}}, "Si_O_Si_bridges": 43, "oxygens_on_one_Si": 10, "O_O_bonds": 0}, "structure_from_the_learned_potentials": {"cell_angstrom": [10.5, 10.5, 29.0], "elements": "O Si Si Si O O O Si O O O O O O O Si O O Si Si O O Si O O Si O O Si O Si O Si O Si O O O Si O O O O O Si Si O O O Si O O O O Si O O Si O O O O O Si O Si O Si Si Si O O O O O Hf O Hf O O Hf Hf Hf Hf Hf O O O Hf O O O O Hf O Hf O O O O O O O O O O O O O Hf O Hf Hf O Hf Hf O O O O Hf Hf O O O Hf O O Hf O Hf Hf Hf O O O Hf O O O O Hf O O O Dy Sn Dy Dy Dy O O O Dy O Dy O O Sn O O O O O O", "tags": "111010100110101011000100100011101000011111101111011010101000010100111010111121111111212121222221221212221222122122211111211122211122221122122121111111111111111111111", "positions_angstrom": [[9.067, 5.706, 14.231], [6.934, 9.733, 10.27], [2.576, 7.111, 11.327], [6.634, 8.382, 7.34], [5.698, 2.091, 12.566], [3.826, 2.789, 8.655], [8.472, 10.312, 10.41], [9.465, 2.589, 8.108], [0.504, 2.255, 7.644], [7.534, 3.895, 10.884], [2.135, 8.179, 12.41], [0.215, 10.23, 7.601], [6.518, 8.627, 11.406], [9.564, 5.928, 5.92], [5.859, 0.429, 10.549], [0.152, 10.073, 5.966], [0.002, 0.053, 12.153], [4.773, 4.166, 10.646], [8.408, 1.641, 5.671], [4.251, 2.934, 7.115], [5.741, 6.997, 7.342], [4.145, 10.431, 12.686], [5.97, 5.375, 7.263], [7.142, 5.053, 6.199], [6.474, 6.14, 11.018], [5.689, 0.572, 5.933], [8.088, 7.968, 6.797], [10.138, 7.206, 8.231], [10.103, 10.128, 10.634], [4.747, 3.442, 15.998], [6.275, 4.72, 10.309], [8.391, 1.663, 7.306], [3.549, 3.196, 10.179], [6.766, 9.087, 8.782], [2.854, 0.858, 5.979], [1.548, 0.157, 5.307], [4.211, 0.313, 5.263], [0.795, 0.503, 9.793], [0.325, 7.236, 9.661], [7.049, 3.578, 14.3], [1.933, 7.346, 9.824], [9.028, 7.183, 16.375], [2.018, 3.762, 10.239], [4.683, 4.481, 6.816], [8.888, 3.076, 11.17], [5.714, 7.258, 14.772], [5.278, 7.032, 13.248], [9.281, 2.417, 9.721], [3.076, 2.492, 6.054], [7.02, 2.224, 13.454], [10.486, 5.745, 10.22], [6.43, 4.784, 8.699], [10.281, 3.773, 11.706], [9.149, 4.119, 7.711], [5.6, 7.311, 11.679], [2.651, 0.53, 7.589], [4.153, 7.239, 10.981], [9.586, 7.378, 6.697], [9.504, 0.503, 5.272], [8.792, 3.213, 5.272], [6.974, 1.133, 5.082], [3.606, 1.831, 11.053], [6.045, 9.573, 6.427], [4.854, 0.99, 11.731], [5.433, 1.809, 6.97], [8.686, 4.574, 6.217], [9.723, 8.413, 14.33], [8.757, 7.177, 14.761], [0.949, 4.718, 11.037], [1.196, 0.878, 8.223], [7.251, 7.852, 14.635], [10.424, 8.464, 5.8], [8.547, 2.844, 20.159], [4.931, 8.449, 15.566], [8.568, 3.585, 16.535], [8.584, 6.77, 18.454], [10.338, 1.404, 22.102], [3.392, 4.258, 19.851], [6.549, 2.875, 18.072], [10.157, 8.265, 18.253], [6.868, 9.432, 19.719], [10.346, 4.298, 19.796], [10.15, 9.436, 19.852], [6.836, 4.115, 19.746], [6.838, 5.183, 23.491], [1.604, 8.269, 20.102], [5.09, 9.135, 23.855], [5.169, 8.042, 20.233], [5.09, 7.767, 22.385], [1.679, 5.392, 20.005], [3.334, 3.933, 21.905], [6.838, 6.651, 22.096], [10.342, 3.932, 21.908], [10.338, 5.182, 23.494], [3.336, 1.404, 22.1], [10.393, 8.887, 16.208], [5.085, 3.886, 23.856], [1.591, 9.132, 23.857], [1.594, 7.887, 16.618], [10.337, 6.652, 22.101], [8.538, 5.358, 19.964], [1.59, 3.885, 23.868], [1.587, 1.074, 23.918], [8.588, 1.078, 23.916], [3.494, 8.132, 18.199], [8.585, 6.33, 23.915], [6.845, 3.93, 21.908], [5.089, 1.076, 23.91], [5.134, 2.78, 20.278], [5.089, 2.517, 22.384], [6.846, 9.18, 21.902], [1.598, 1.785, 18.401], [1.588, 7.766, 22.382], [1.587, 6.328, 23.915], [8.589, 7.769, 22.383], [1.593, 6.871, 18.39], [10.493, 3.032, 18.27], [1.974, 2.082, 16.483], [7.033, 5.394, 17.935], [6.866, 0.316, 18.102], [10.338, 10.429, 23.488], [3.55, 9.256, 19.845], [0.226, 0.341, 18.544], [4.819, 0.5, 16.611], [3.34, 6.652, 22.1], [6.841, 10.432, 23.487], [10.34, 9.181, 21.901], [10.39, 5.751, 18.275], [5.06, 1.444, 18.395], [8.552, 8.011, 20.21], [1.588, 2.519, 22.392], [8.59, 2.521, 22.389], [3.337, 10.428, 23.487], [8.593, 3.886, 23.866], [1.636, 2.763, 20.269], [1.313, 4.769, 15.732], [3.337, 5.181, 23.492], [6.842, 1.403, 22.097], [5.136, 0.07, 19.91], [5.09, 6.329, 23.918], [8.592, 9.135, 23.858], [9.992, 4.177, 15.25], [3.338, 9.18, 21.9], [3.462, 2.907, 18.353], [3.123, 5.462, 17.852], [5.172, 6.708, 18.052], [6.618, 4.098, 16.227], [8.711, 1.635, 18.213], [9.512, 0.645, 14.088], [6.697, 9.978, 16.061], [10.247, 8.524, 10.442], [8.54, 0.072, 19.969], [8.371, 2.106, 12.414], [2.05, 10.114, 12.976], [6.942, 8.153, 18.091], [3.137, 9.606, 16.434], [1.985, 5.658, 11.882], [2.982, 0.224, 18.543], [2.905, 3.867, 16.454], [5.71, 5.987, 15.769], [10.307, 2.526, 14.382], [9.017, 10.418, 16.264], [1.28, 10.058, 15.072], [5.107, 5.311, 19.767], [7.281, 0.885, 14.365]]}, "structure_after_r2SCAN": {"cell_angstrom": [10.5, 10.5, 29.0], "elements": "O Si Si Si O O O Si O O O O O O O Si O O Si Si O O Si O O Si O O Si O Si O Si O Si O O O Si O O O O O Si Si O O O Si O O O O Si O O Si O O O O O Si O Si O Si Si Si O O O O O Hf O Hf O O Hf Hf Hf Hf Hf O O O Hf O O O O Hf O Hf O O O O O O O O O O O O O Hf O Hf Hf O Hf Hf O O O O Hf Hf O O O Hf O O Hf O Hf Hf Hf O O O Hf O O O O Hf O O O Dy Sn Dy Dy Dy O O O Dy O Dy O O Sn O O O O O O", "tags": "111010100110101011000100100011101000011111101111011010101000010100111010111121111111212121222221221212221222122122211111211122211122221122122121111111111111111111111", "positions_angstrom": [[9.808, 5.884, 14.031], [7.097, 9.753, 10.228], [2.732, 7.24, 11.224], [6.634, 8.382, 7.34], [5.999, 2.161, 12.636], [3.826, 2.789, 8.655], [8.647, 10.271, 10.311], [9.465, 2.589, 8.108], [0.504, 2.255, 7.644], [7.68, 3.912, 10.838], [2.346, 8.421, 12.196], [0.215, 10.23, 7.601], [6.701, 8.659, 11.365], [9.564, 5.928, 5.92], [6.118, 0.514, 10.565], [0.152, 10.073, 5.966], [0.18, 0.103, 12.098], [4.931, 4.108, 10.683], [8.408, 1.641, 5.671], [4.251, 2.934, 7.115], [5.741, 6.997, 7.342], [4.554, 10.447, 12.783], [5.97, 5.375, 7.263], [7.142, 5.053, 6.199], [6.624, 6.15, 10.976], [5.689, 0.572, 5.933], [8.088, 7.968, 6.797], [10.138, 7.206, 8.231], [10.254, 10.098, 10.627], [5.499, 3.61, 15.778], [6.397, 4.719, 10.306], [8.391, 1.663, 7.306], [3.709, 3.14, 10.222], [6.766, 9.087, 8.782], [2.854, 0.858, 5.979], [1.548, 0.157, 5.307], [4.211, 0.313, 5.263], [0.927, 0.484, 9.784], [0.477, 7.25, 9.584], [7.603, 3.759, 14.112], [2.098, 7.398, 9.698], [9.688, 7.403, 16.148], [2.207, 3.727, 10.401], [4.683, 4.481, 6.816], [9.063, 3.146, 11.121], [6.352, 7.406, 14.63], [5.612, 7.12, 13.236], [9.397, 2.411, 9.71], [3.076, 2.492, 6.054], [7.384, 2.332, 13.434], [10.719, 5.729, 10.082], [6.43, 4.784, 8.699], [10.414, 3.888, 11.655], [9.149, 4.119, 7.711], [5.794, 7.348, 11.643], [2.651, 0.53, 7.589], [4.334, 7.261, 10.971], [9.586, 7.378, 6.697], [9.504, 0.503, 5.272], [8.792, 3.213, 5.272], [6.974, 1.133, 5.082], [3.842, 1.78, 11.13], [6.045, 9.573, 6.427], [5.18, 1.036, 11.804], [5.433, 1.809, 6.97], [8.686, 4.574, 6.217], [10.344, 8.628, 14.117], [9.423, 7.356, 14.529], [1.132, 4.783, 11.027], [1.196, 0.878, 8.223], [7.883, 7.921, 14.318], [10.424, 8.464, 5.8], [9.354, 3.115, 19.916], [5.671, 8.598, 15.505], [9.302, 3.764, 16.268], [9.366, 7.02, 18.236], [11.152, 1.694, 21.872], [4.17, 4.542, 19.622], [7.304, 3.144, 17.852], [10.932, 8.513, 18.001], [7.662, 9.713, 19.524], [11.141, 4.564, 19.552], [10.953, 9.678, 19.612], [7.628, 4.386, 19.521], [7.652, 5.473, 23.26], [2.388, 8.544, 19.879], [5.903, 9.425, 23.625], [5.964, 8.305, 19.99], [5.903, 8.057, 22.154], [2.47, 5.684, 19.767], [4.148, 4.222, 21.674], [7.652, 6.94, 21.866], [11.155, 4.222, 21.677], [11.151, 5.471, 23.263], [4.15, 1.693, 21.869], [11.101, 9.1, 15.95], [5.899, 4.175, 23.625], [2.404, 9.421, 23.626], [2.336, 8.129, 16.35], [11.151, 6.941, 21.87], [9.344, 5.627, 19.756], [2.404, 4.174, 23.637], [2.401, 1.364, 23.687], [9.402, 1.368, 23.686], [4.235, 8.406, 17.964], [9.398, 6.619, 23.684], [7.659, 4.22, 21.677], [5.903, 1.366, 23.679], [5.936, 3.05, 20.054], [5.902, 2.806, 22.153], [7.659, 9.47, 21.671], [2.38, 2.049, 18.171], [2.401, 8.056, 22.152], [2.401, 6.618, 23.684], [9.402, 8.058, 22.152], [2.377, 7.15, 18.139], [11.288, 3.31, 18.006], [2.791, 2.275, 16.255], [7.829, 5.651, 17.739], [7.634, 0.612, 17.957], [11.152, 10.718, 23.257], [4.336, 9.518, 19.614], [1.017, 0.605, 18.329], [5.583, 0.667, 16.484], [4.154, 6.942, 21.87], [7.654, 10.721, 23.256], [11.154, 9.47, 21.67], [11.17, 6.007, 18.024], [5.82, 1.691, 18.209], [9.356, 8.281, 19.984], [2.401, 2.809, 22.161], [9.404, 2.81, 22.159], [4.151, 10.718, 23.256], [9.407, 4.176, 23.636], [2.43, 3.048, 20.034], [2.114, 4.945, 15.436], [4.151, 5.47, 23.261], [7.656, 1.692, 21.866], [5.914, 0.331, 19.73], [5.904, 6.618, 23.687], [9.405, 9.424, 23.627], [10.76, 4.376, 15.036], [4.151, 9.47, 21.669], [4.236, 3.184, 18.133], [3.884, 5.726, 17.593], [5.936, 6.99, 17.838], [7.353, 4.311, 16.05], [9.508, 1.862, 18.002], [9.97, 0.929, 14.005], [7.42, 10.074, 16.038], [10.42, 8.493, 10.453], [9.355, 0.333, 19.746], [8.654, 2.126, 12.337], [2.391, 10.382, 12.725], [7.718, 8.446, 17.869], [3.857, 9.882, 16.16], [2.106, 5.822, 11.834], [3.755, 0.505, 18.364], [3.685, 4.089, 16.224], [6.43, 6.158, 15.648], [11.0, 2.737, 14.12], [9.724, 10.632, 16.123], [1.903, 10.303, 14.853], [5.886, 5.575, 19.526], [7.752, 1.071, 14.399]]}, "notes_on_the_results": {"known_limit": "Where our DFT code holds a lanthanide's 4f shell in the core, it uses pslibrary's PAW files with an added f projector. That projector was set by agreement with VASP, so a repeat in VASP isn't wholly independent. "}, "run_times": ["melt and quench of 2 cells with the learned potential PET-MAD, 64 runs (165 atoms): 2,145 to 5,283 s each on 4 vCPUs (AMD EPYC, Intel Xeon).", "r²SCAN relaxation in our DFT code, 126 runs (165 atoms): 118 to 1,327 s each on 16 vCPUs (AMD EPYC, Intel Xeon).", "HSE06 single point in our DFT code, 4 runs (165 atoms): 868 to 1,175 s each on 16 vCPUs (AMD EPYC, Intel Xeon)."]}